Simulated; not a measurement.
{"formula": "SrGeSe3", "space_group": "C2/m", "property": "band gap under pressure", "method": {"name": "r²SCAN+rVV10, from cells of slightly less and more volume with the shape and atoms relaxed, at 0 K", "program": "dft", "known_error": "In our tests of r²SCAN on nine mostly stiff crystals without moments, the gap's dE/d ln V was on average 1.0 eV from the measured one and its dE/dP 7 meV per GPa, though a soft crystal's error per GPa can be many times that."}, "notes": ["The remaining notes are on the crystal's structure and ground state.", "The gap in r²SCAN+rVV10 is typically 20 to 30% too narrow, by our tests."], "caution": "Some of these results are doubtful; see the notes after them.", "values": {"gap_slope_with_pressure_meV_per_GPa": -1.4, "gap_slope_with_log_volume_eV": 0.05, "least_direct_gap_slope_with_log_volume_eV": 0.89, "hydrostatic_bulk_modulus_GPa": 33.0}, "structure": {"cell": {"a": 12.201, "b": 9.441, "c": 4.78, "beta": 92.18}, "sites": [["Sr", "4i", 0.2093, 0, 0.7664], ["Ge", "4g", 0, 0.3249, 0], ["Se", "4i", 0.3961, 0, 0.247], ["Se", "8j", 0.1356, 0.2067, 0.2558]], "relaxed_in": "r²SCAN+rVV10", "starting_structure": "a calculated one from the Alexandria database"}, "ground_state": {"method": "r²SCAN+rVV10", "program": "dft", "energy_above_hull_meV_per_atom": 63, "band_gap_eV": 1.47, "magnetic_order": "none"}, "notes_on_the_results": {"notes": ["With 2% less and more volume (steps of 0.02 in ln V), and the shape and atoms relaxed, the pressure changes by +0.70 and −0.62 GPa, which is a bulk modulus of 33.0 GPa. Each 1% of volume changes a by 0.40%, b by 0.15% and c by 0.46%, and the angles too.", "The r²SCAN+rVV10 gap changes by −1 meV when squeezed and by +1 meV when stretched, so dE/d ln V is 0.05 eV and dE/dP is −1.4 meV per GPa.", "The least direct gap changes by −18 meV when squeezed and by +17 meV when stretched, so its dE/d ln V is 0.89 eV and its dE/dP is −27.1 meV per GPa.", "A slope of under 1 eV in the volume is within the method's error, so even its sign is unsure."]}, "run_times": {"this_property": ["r²SCAN+rVV10 relaxation in a fixed cell, 9 runs (10 atoms, 147 k-points): from 7 s (1 step) to 53 s (4 steps) on 16 vCPUs, summing to 3.0 min.", "r²SCAN+rVV10 single point with band energies, 3 runs (10 atoms, 32 k-points, bands at 61 k-points): 9 to 11 s each on 16 vCPUs (AMD EPYC), summing to 29 s.", "Together these used 56 vCPU-minutes."]}}